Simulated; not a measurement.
{"formula": "ZrTaGa", "space_group": "Fmmm", "property": "plasma frequency and Fermi velocity", "method": {"name": "r²SCAN", "program": "The DFT code and BoltzTraP2 26.3.1", "known_error": "In our tests on 28 metals, its plasma frequencies missed the measured ones by 13% in the median and were mostly too high, most of all in the magnets Fe and FeSn, at 1.7 and 2.6 times the measured."}, "notes": ["BoltzTraP2 interpolated the bands from 828 irreducible k-points. The sums over the Fermi surface are at 300 K, without spin–orbit coupling. The plasma frequency is Drude's, unscreened. All electrons are taken to have one mean free path λ, which isn't calculated. Correlations that make electrons heavier are left out."], "structure": {"cell": {"a": 5.24, "b": 9.009, "c": 9.29}, "sites": [["Zr", "8h", 0, 0.1549, 0], ["Ta", "8i", 0, 0, 0.3475], ["Ga", "8f", 0.25, 0.25, 0.25]], "relaxed_in": "r²SCAN", "starting_structure": "a calculated one from the Open Quantum Materials Database"}, "values": {"plasma_frequency_eV": 3.21, "rms_fermi_velocity_1e5_m_per_s": 4.12, "resistivity_times_mean_free_path_1e-16_ohm_m2": 21.1, "lowest_plasma_frequency_eV": 2.83, "highest_plasma_frequency_eV": 3.73, "resistivity_times_mean_free_path_along_best_axis_1e-16_ohm_m2": 15.9, "resistivity_times_mean_free_path_along_worst_axis_1e-16_ohm_m2": 27.6}, "ground_state": {"method": "r²SCAN", "program": "dft", "energy_above_hull_meV_per_atom": 51, "magnetic_order": "none"}, "notes_on_the_results": {"notes": ["The plasma frequency is 3.73 eV along a, 3.00 along c and 2.83 along b, with a root mean square of 3.21. On their own k-mesh, these sums have 0.42 states per eV and atom at the Fermi level.", "The resistivity times λ is 15.9 × 10⁻¹⁶ Ω m² along a, 23.1 along c and 27.6 along b, with a harmonic mean of 21.1."]}, "run_times": {"this_property": ["r²SCAN single point with band energies (6 atoms, 432 k-points, bands at 125 k-points): 20 s on 4 vCPUs (Intel Xeon).", "r²SCAN single point with band energies, 4 runs (6 atoms, 432 k-points): from 6 s (bands at 320 k-points) to 12 s (bands at 828 k-points) on 16 vCPUs, summing to 36 s.", "BoltzTraP2, band interpolation and Boltzmann transport, 3 runs (6 atoms): from 4 s (5 bands, 125 irreducible k-points) to 8 s (6 bands, 828 irreducible k-points) on 4 vCPUs (Intel Xeon), summing to 16 s.", "Together these used 12 vCPU-minutes."]}}